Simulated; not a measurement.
{"formula": "Ca4Mg2Zn3", "space_group": "C2/m", "property": "Bader charges", "method": {"name": "r²SCAN, with Bader's analysis of the density", "program": "our DFT code", "known_error": "In our tests on over 100 crystals, our DFT code's and VASP's mean charges of an element differed by 0.01 e in the median, and by about 0.3 e at most, in perchlorates, where our DFT code's match a calculation with all the electrons."}, "notes": ["Sites are numbered by element in the order of the structure's list, and are given only where an element's atoms differ by 0.05 e or more.", "A Bader charge is not an oxidation state: in a salt it's usually smaller, and in an alloy it also counts how the atoms share the space.", "Our own script averages the atoms' charges, and gives any maximum of the density on a bond between two like atoms of a non-metal or metalloid to those atoms.", "Electrons between the atoms, as in an electride, count as an atom's unless the density has a maximum there."], "values": {"mean_charges_e": {"Ca": 1.21, "Mg": 0.34, "Zn": -1.85}, "charges_of_unlike_sites_e": {"Ca1": 1.16, "Ca2": 1.27, "Zn1": -1.78, "Zn2": -1.88}, "mean_basin_volumes_Å3": {"Ca": 18.7, "Mg": 24.5, "Zn": 40.0}}, "structure": {"cell": {"a": 17.685, "b": 3.67, "c": 7.826, "beta": 106.06}, "sites": [["Ca", "4i", 0.2561, 0, 0.2637], ["Ca", "4i", 0.4361, 0, 0.6452], ["Mg", "4i", 0.389, 0, 0.0342], ["Zn", "2a", 0, 0, 0], ["Zn", "4i", 0.0884, 0, 0.6861]], "relaxed_in": "r²SCAN", "starting_structure": "a calculated one from the Alexandria database"}, "ground_state": {"method": "r²SCAN", "program": "our DFT code", "energy_above_hull_meV_per_atom": 102, "magnetic_order": "none"}, "run_times": {"this_property": ["Our DFT code, r²SCAN single point with Bader charges (9 atoms, 405 k-points): 13 s on 16 vCPUs (AMD EPYC)."]}}